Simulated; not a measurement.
{"material": "amorphous SiO₂/largely crystalline HfO₂ with an oxide layer of 75% V and 25% Zr", "family": "dipole layers between amorphous silica and largely crystalline hafnia", "design": {"dopant": "Zr", "codopant": "V", "share": 75}, "added_cations_1e14_per_cm2": {"V": 5.44, "Zr": 1.81}, "method": "Learned potentials made this structure. NEP89 quenched the two films, and PET-MAD relaxed them, and then, with every mass set to 25 u, melted the middle of the stack at 5000 K, held it at 3200 K for 4.5 ps, cooled it to 1400 K in 9 ps and then to 100 K, and relaxed it. r²SCAN at 500 eV (PAW, Γ point, dipole correction) then relaxed it for up to 12 steps, towards 0.12 eV/Å. Atoms tagged 0 stayed where the potentials put them, and those tagged 2 moved as one body. The undoped stacks' and crystalline oxides' values were calculated beforehand in the DFT code, with the same PAW files. A threshold shift is the vacuum step of a blank, which is the same stack with a layer of HfO₂, less this stack's.", "check_against_measurements": "This method missed its check: for six elements, differences between mean shifts were 0.32 V off, where 0.25 was allowed and predicting no change gives 0.44. That supports a large change's direction, and not its size. The other quantities are unchecked. No measured shift was compared for V. No measured shift was compared for Zr.", "limits": "There is no silicon channel, gate metal or fixed charge, and the layer was put at the interface by hand. The potentials have no explicit long-range electrostatics. PET-MAD's energies favour large dipoles more than r²SCAN's do, so it probably exaggerates differences between layers. The slab's free faces can set its gap. The melt's height is fixed by an assumed volume for each oxide, which the added thickness mostly repeats.", "note": "This is one small glass. Its step scatters from glass to glass by 0.6 to 1.2 V, depending on the layer, so only the mean of many is a prediction. A state's shares are as the DFT code divides it among the atoms, and another division would give other shares.", "zero_of_the_shifts": "The blank only adds HfO₂ to HfO₂, which should shift nothing, yet its vacuum step lies 0.26 ± 0.05 V from that of the stack with no layer, for an unknown cause. So the zero of these shifts is unsure by about that much, and those from the blank were mostly more negative than the measured ones. This layer's mean shift is negative from the blank and positive from the stack with no layer, so the calculation doesn't show which way it moves a threshold.", "threshold_shift_of_all_cells_V": {"mean": -0.141, "standard_error": 0.065, "cells": 125, "mean_from_the_stack_with_no_layer": 0.126}, "r2SCAN": {"vacuum_step_hafnia_less_silica_eV": -2.413, "slab_gap_eV": 2.622, "highest_filled_state_shares": {"Si": 0.03, "O": 0.95, "Hf": 0.0, "V": 0.01, "Zr": 0.01}, "lowest_empty_state_shares": {"Si": 0.02, "O": 0.27, "Hf": 0.0, "V": 0.71, "Zr": 0.0}, "threshold_shift_V": 0.719, "largest_force_left_eV_per_angstrom": 0.114, "dopants": {"V": {"effective_coordination_number": 3.64, "oxygen_bond_angstrom": 1.703, "share_of_its_oxygens_on_Si": 0.32, "share_of_its_oxygens_on_Hf": 0.32}, "Zr": {"effective_coordination_number": 4.53, "oxygen_bond_angstrom": 2.047, "share_of_its_oxygens_on_Si": 0.36, "share_of_its_oxygens_on_Hf": 0.36}}, "Si_O_Si_bridges": 43, "oxygens_on_one_Si": 10, "O_O_bonds": 0}, "structure_from_the_learned_potentials": {"cell_angstrom": [10.5, 10.5, 30.0], "elements": "Si O O O O O Si O O O O O Si Si O Si O O O Si O O O Si O Si Si Si O O Si Si O Si Si Si O O O Si Si O Si O O Si O O O O O Si O Si O O O O Si O Si O Si O O O O O O O O O O O O O O O Hf Hf O O O O O Hf Hf Hf Hf O O O O O O O Hf O Hf Hf O Hf O Hf Hf O O O O O Hf O O O O O O Hf O O O Hf O O Hf Hf O Hf O O Hf O Hf Hf O Hf O O O O O O Hf Hf V O O V O O O V O V V O Zr O O O O Zr O O O V O O O O O", "tags": "110111110011111110000100100001110110001000001000001010101010001011100111111222121221212111212211212222212221112112122112121111122212212211122211111111111111111111111111111", "positions_angstrom": [[0.844, 1.086, 13.195], [1.091, 5.27, 12.925], [5.498, 1.942, 7.89], [5.494, 7.151, 12.015], [9.922, 1.803, 12.815], [3.696, 7.828, 10.207], [2.54, 6.895, 9.518], [1.553, 1.915, 14.398], [8.62, 5.064, 6.79], [3.021, 6.167, 8.096], [4.261, 2.212, 12.539], [8.494, 3.71, 11.377], [5.164, 8.266, 10.843], [8.99, 2.148, 11.503], [3.705, 5.324, 12.275], [8.415, 7.738, 12.659], [6.163, 4.938, 10.931], [2.45, 4.68, 5.887], [6.457, 4.384, 8.119], [3.416, 8.642, 6.351], [3.221, 0.674, 7.53], [8.227, 5.644, 9.396], [1.993, 8.897, 7.147], [6.089, 3.212, 7.068], [3.807, 3.168, 15.142], [8.752, 9.887, 7.412], [2.376, 6.126, 6.582], [6.188, 8.374, 7.902], [5.011, 3.895, 6.064], [3.671, 1.626, 10.005], [2.236, 4.922, 11.804], [6.79, 10.486, 12.153], [9.232, 0.253, 6.113], [7.785, 5.114, 10.876], [0.594, 5.382, 14.456], [0.744, 7.982, 7.674], [3.233, 3.182, 7.883], [9.786, 8.64, 7.585], [1.173, 7.729, 9.206], [7.53, 5.58, 7.906], [8.826, 3.444, 6.691], [0.48, 1.343, 7.73], [0.002, 1.269, 6.171], [3.533, 9.895, 5.321], [1.952, 5.758, 10.479], [3.462, 3.5, 6.283], [7.404, 2.807, 6.22], [4.726, 8.61, 7.284], [8.807, 0.345, 8.732], [3.287, 2.171, 5.377], [6.381, 0.821, 13.468], [3.953, 1.818, 8.432], [1.945, 0.925, 12.006], [2.821, 0.724, 5.924], [2.17, 3.369, 11.403], [9.991, 2.781, 5.764], [5.436, 9.775, 11.471], [9.069, 2.975, 8.233], [5.311, 5.49, 12.227], [6.768, 6.92, 7.484], [9.789, 1.638, 8.79], [0.836, 6.633, 6.744], [3.07, 2.014, 11.488], [7.237, 9.408, 7.238], [0.527, 10.083, 13.8], [10.1, 1.897, 10.328], [10.254, 2.944, 16.156], [3.229, 7.18, 5.67], [1.272, 0.677, 5.41], [8.148, 6.344, 11.897], [7.73, 1.114, 11.354], [6.138, 8.322, 9.523], [1.634, 7.548, 19.897], [1.442, 8.591, 17.407], [8.92, 1.879, 21.025], [10.096, 5.403, 24.63], [2.039, 5.409, 24.669], [7.607, 3.661, 22.861], [2.4, 1.8, 19.328], [0.891, 0.153, 24.25], [6.425, 0.11, 18.552], [10.134, 3.653, 22.673], [2.041, 8.902, 24.669], [6.772, 7.15, 19.029], [4.841, 5.415, 24.611], [10.338, 0.348, 20.54], [3.472, 8.908, 23.135], [10.286, 3.513, 20.6], [2.541, 5.666, 19.262], [1.494, 10.302, 19.616], [4.842, 1.914, 24.613], [2.296, 2.236, 17.157], [10.133, 7.155, 22.673], [4.882, 7.16, 22.652], [1.11, 2.014, 21.022], [3.84, 0.385, 18.975], [8.724, 5.411, 23.157], [1.176, 5.788, 17.775], [8.724, 1.911, 23.157], [0.892, 7.156, 24.252], [7.61, 7.163, 22.862], [6.132, 0.163, 24.245], [4.841, 8.912, 24.609], [2.852, 8.96, 18.808], [0.893, 3.654, 24.252], [2.353, 0.155, 22.851], [4.881, 3.658, 22.656], [0.572, 7.018, 14.946], [5.172, 1.281, 16.112], [3.754, 5.5, 21.014], [6.134, 3.662, 24.244], [8.86, 3.642, 19.222], [6.47, 9.024, 20.623], [7.281, 5.412, 24.674], [3.737, 1.898, 21.003], [2.356, 3.658, 22.854], [10.097, 8.911, 24.629], [7.99, 8.807, 19.184], [10.337, 0.272, 16.564], [2.043, 1.904, 24.669], [0.299, 2.043, 18.833], [6.134, 7.162, 24.241], [6.223, 5.366, 20.729], [3.872, 8.93, 20.866], [5.253, 7.205, 20.498], [7.63, 5.277, 19.225], [9.333, 8.861, 20.873], [3.473, 1.907, 23.137], [7.284, 1.914, 24.679], [7.606, 0.164, 22.863], [4.97, 3.671, 20.498], [7.281, 8.914, 24.675], [3.472, 5.41, 23.137], [5.141, 0.143, 20.53], [2.353, 7.158, 22.85], [8.724, 8.913, 23.156], [8.952, 5.421, 21.007], [3.325, 3.722, 19.19], [8.915, 0.189, 19.077], [4.88, 0.161, 22.656], [10.101, 1.904, 24.626], [10.132, 0.151, 22.67], [10.428, 6.941, 20.648], [7.629, 1.975, 19.232], [5.467, 10.411, 16.964], [8.206, 2.026, 17.226], [8.598, 8.342, 17.062], [8.65, 3.86, 15.898], [9.566, 4.913, 14.724], [0.991, 5.122, 20.495], [5.807, 4.536, 13.436], [0.775, 8.363, 13.575], [6.592, 9.65, 15.834], [7.382, 8.093, 15.786], [2.241, 2.951, 15.628], [6.22, 1.863, 20.683], [0.124, 7.287, 17.142], [7.765, 9.151, 12.236], [9.386, 7.069, 18.951], [2.168, 8.154, 12.888], [1.652, 4.619, 15.401], [5.516, 2.584, 14.07], [3.962, 7.11, 18.904], [10.051, 7.902, 12.444], [8.138, 7.606, 14.255], [9.93, 1.633, 17.258], [6.316, 7.018, 16.214], [8.166, 4.961, 17.083], [6.34, 3.652, 18.918], [7.407, 3.217, 15.023], [4.195, 9.316, 17.124]]}, "structure_after_r2SCAN": {"cell_angstrom": [10.5, 10.5, 30.0], "elements": "Si O O O O O Si O O O O O Si Si O Si O O O Si O O O Si O Si Si Si O O Si Si O Si Si Si O O O Si Si O Si O O Si O O O O O Si O Si O O O O Si O Si O Si O O O O O O O O O O O O O O O Hf Hf O O O O O Hf Hf Hf Hf O O O O O O O Hf O Hf Hf O Hf O Hf Hf O O O O O Hf O O O O O O Hf O O O Hf O O Hf Hf O Hf O O Hf O Hf Hf O Hf O O O O O O Hf Hf V O O V O O O V O V V O Zr O O O O Zr O O O V O O O O O", "tags": "110111110011111110000100100001110110001000001000001010101010001011100111111222121221212111212211212222212221112112122112121111122212212211122211111111111111111111111111111", "positions_angstrom": [[0.934, 1.066, 13.138], [1.183, 5.263, 12.832], [5.498, 1.942, 7.89], [5.548, 7.145, 11.99], [10.013, 1.798, 12.802], [3.727, 7.838, 10.199], [2.565, 6.914, 9.501], [1.695, 1.917, 14.302], [8.62, 5.064, 6.79], [3.021, 6.167, 8.096], [4.341, 2.196, 12.513], [8.579, 3.721, 11.383], [5.196, 8.267, 10.832], [9.064, 2.157, 11.499], [3.789, 5.287, 12.219], [8.545, 7.759, 12.571], [6.248, 4.928, 10.909], [2.45, 4.68, 5.887], [6.457, 4.384, 8.119], [3.416, 8.642, 6.351], [3.221, 0.674, 7.53], [8.274, 5.64, 9.371], [1.993, 8.897, 7.147], [6.089, 3.212, 7.068], [3.939, 3.204, 15.092], [8.752, 9.887, 7.412], [2.376, 6.126, 6.582], [6.188, 8.374, 7.902], [5.011, 3.895, 6.064], [3.744, 1.588, 10.0], [2.327, 4.892, 11.73], [6.866, 10.48, 12.118], [9.232, 0.253, 6.113], [7.867, 5.113, 10.853], [0.724, 5.4, 14.353], [0.744, 7.982, 7.674], [3.233, 3.182, 7.883], [9.786, 8.64, 7.585], [1.189, 7.739, 9.21], [7.53, 5.58, 7.906], [8.826, 3.444, 6.691], [0.48, 1.343, 7.73], [0.002, 1.269, 6.171], [3.533, 9.895, 5.321], [2.014, 5.737, 10.43], [3.462, 3.5, 6.283], [7.404, 2.807, 6.22], [4.726, 8.61, 7.284], [8.807, 0.345, 8.732], [3.287, 2.171, 5.377], [6.474, 0.801, 13.448], [3.953, 1.818, 8.432], [2.024, 0.886, 11.951], [2.821, 0.724, 5.924], [2.249, 3.334, 11.367], [9.991, 2.781, 5.764], [5.496, 9.766, 11.479], [9.069, 2.975, 8.233], [5.387, 5.484, 12.188], [6.768, 6.92, 7.484], [9.789, 1.638, 8.79], [0.836, 6.633, 6.744], [3.148, 1.985, 11.464], [7.237, 9.408, 7.238], [0.629, 10.066, 13.748], [10.15, 1.893, 10.317], [10.404, 2.978, 16.002], [3.229, 7.18, 5.67], [1.272, 0.677, 5.41], [8.231, 6.355, 11.859], [7.797, 1.134, 11.346], [6.166, 8.333, 9.519], [1.8, 7.549, 19.753], [1.537, 8.606, 17.267], [9.087, 1.896, 20.858], [10.281, 5.414, 24.456], [2.224, 5.42, 24.495], [7.792, 3.671, 22.687], [2.556, 1.799, 19.167], [1.076, 0.164, 24.075], [6.558, 0.079, 18.394], [10.318, 3.663, 22.498], [2.225, 8.913, 24.495], [6.915, 7.156, 18.88], [5.026, 5.426, 24.436], [10.497, 0.36, 20.37], [3.656, 8.918, 22.96], [10.452, 3.523, 20.425], [2.694, 5.663, 19.091], [1.656, 10.318, 19.46], [5.027, 1.925, 24.438], [2.391, 2.251, 17.048], [10.318, 7.165, 22.499], [5.067, 7.17, 22.478], [1.275, 2.026, 20.862], [3.996, 0.392, 18.782], [8.909, 5.421, 22.983], [1.287, 5.801, 17.64], [8.909, 1.921, 22.982], [1.076, 7.166, 24.077], [7.794, 7.173, 22.687], [6.317, 0.174, 24.07], [5.026, 8.923, 24.434], [2.979, 8.954, 18.634], [1.078, 3.665, 24.077], [2.538, 0.166, 22.677], [5.066, 3.669, 22.482], [0.728, 7.026, 14.821], [5.257, 1.272, 15.991], [3.918, 5.513, 20.837], [6.319, 3.672, 24.07], [9.006, 3.647, 19.06], [6.625, 9.029, 20.484], [7.466, 5.423, 24.5], [3.904, 1.895, 20.825], [2.541, 3.669, 22.68], [10.281, 8.922, 24.454], [8.127, 8.819, 19.043], [10.482, 0.288, 16.42], [2.228, 1.915, 24.494], [0.427, 2.038, 18.702], [6.319, 7.173, 24.067], [6.382, 5.367, 20.565], [4.025, 8.942, 20.69], [5.398, 7.204, 20.326], [7.785, 5.288, 19.068], [9.495, 8.866, 20.713], [3.658, 1.918, 22.963], [7.469, 1.925, 24.505], [7.79, 0.175, 22.688], [5.132, 3.675, 20.32], [7.466, 8.924, 24.5], [3.657, 5.42, 22.962], [5.292, 0.143, 20.352], [2.538, 7.168, 22.675], [8.908, 8.924, 22.981], [9.121, 5.43, 20.839], [3.485, 3.73, 19.029], [9.052, 0.192, 18.929], [5.065, 0.171, 22.481], [10.286, 1.915, 24.451], [10.317, 0.162, 22.496], [10.586, 6.946, 20.478], [7.788, 1.981, 19.081], [5.556, 10.398, 16.835], [8.36, 2.037, 17.07], [8.703, 8.361, 16.939], [8.789, 3.869, 15.767], [9.695, 4.952, 14.626], [1.154, 5.131, 20.327], [5.89, 4.553, 13.413], [0.902, 8.365, 13.45], [6.679, 9.638, 15.706], [7.496, 8.096, 15.669], [2.362, 2.967, 15.517], [6.382, 1.856, 20.519], [0.235, 7.29, 16.99], [7.861, 9.158, 12.169], [9.52, 7.072, 18.801], [2.286, 8.174, 12.746], [1.783, 4.632, 15.298], [5.621, 2.584, 14.003], [4.107, 7.11, 18.733], [10.176, 7.919, 12.317], [8.324, 7.63, 14.178], [10.083, 1.66, 17.101], [6.445, 6.996, 16.085], [8.307, 4.976, 16.949], [6.492, 3.65, 18.76], [7.561, 3.212, 14.889], [4.295, 9.28, 16.955]]}, "run_times": ["melt and quench of 2 cells with the learned potential PET-MAD, 64 runs (171 atoms): 2,370 to 6,006 s each on 4 vCPUs (AMD EPYC, Intel Xeon).", "r²SCAN relaxation, 128 runs (171 atoms): 114 to 1,258 s each on 16 vCPUs (AMD EPYC, Intel Xeon).", "HSE06 single point, 3 runs (171 atoms): 1,173 to 1,382 s each on 16 vCPUs (Intel Xeon)."]}